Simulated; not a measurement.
{"formula": "Ca3PdIn3Ge2", "space_group": "P-62m", "property": "plasma frequency and Fermi velocity", "method": {"name": "r²SCAN", "program": "The DFT code and BoltzTraP2 26.3.1", "known_error": "In our tests on 28 metals, its plasma frequencies missed the measured ones by 13% in the median and were mostly too high, most of all in the magnets Fe and FeSn, at 1.7 and 2.6 times the measured."}, "notes": ["BoltzTraP2 interpolated the bands from 96 irreducible k-points. The sums over the Fermi surface are at 300 K, without spin–orbit coupling. The plasma frequency is Drude's, unscreened. All electrons are taken to have one mean free path λ, which isn't calculated. Correlations that make electrons heavier are left out."], "structure": {"cell": {"a": 7.344, "c": 4.429}, "sites": [["Ca", "3f", 0.4176, 0, 0], ["Pd", "1a", 0, 0, 0], ["In", "3g", 0.756, 0, 0.5], ["Ge", "2d", "1/3", "2/3", 0.5]], "relaxed_in": "r²SCAN", "starting_structure": "a calculated one from the Open Quantum Materials Database"}, "values": {"plasma_frequency_eV": 3.26, "rms_fermi_velocity_1e5_m_per_s": 6.14, "resistivity_times_mean_free_path_1e-16_ohm_m2": 30.5, "lowest_plasma_frequency_eV": 3.19, "highest_plasma_frequency_eV": 3.42, "resistivity_times_mean_free_path_along_best_axis_1e-16_ohm_m2": 25.0, "resistivity_times_mean_free_path_along_worst_axis_1e-16_ohm_m2": 34.2}, "ground_state": {"method": "r²SCAN", "program": "dft", "energy_above_hull_meV_per_atom": 0, "magnetic_order": "none"}, "notes_on_the_results": {"notes": ["The plasma frequency is 3.19 eV in the ab plane and 3.42 along c, with a root mean square of 3.26. On their own k-mesh, these sums have 0.25 states per eV and atom at the Fermi level.", "The resistivity times λ is 34.2 × 10⁻¹⁶ Ω m² in the ab plane and 25.0 along c, with a harmonic mean of 30.5."]}, "run_times": {"this_property": ["r²SCAN single point with band energies, 2 runs (9 atoms, 243 k-points): 28 s (bands at 48 k-points) and 34 s (bands at 96 k-points) on 4 vCPUs (AMD EPYC).", "r²SCAN single point with band energies (9 atoms, 243 k-points, bands at 320 k-points): 22 s on 16 vCPUs (AMD EPYC).", "BoltzTraP2, band interpolation and Boltzmann transport, 2 runs (9 atoms, 4 bands): 7 s (48 irreducible k-points) and 7 s (96 irreducible k-points) on 4 vCPUs (AMD EPYC).", "Together these used 11 vCPU-minutes."]}}